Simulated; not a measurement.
{"formula": "Co3Ga16", "space_group": "Ccce", "property": "relaxed structure and formation energy", "method": {"name": "r²SCAN", "program": "dft", "known_error": "On alloys and other crystals with few anions or none in our tests, it missed measured formation enthalpies by 0.05 eV per atom and volumes by 1.5% on average. Its competing phases and elements may have used any of our builds. Put on one zero, their energies agreed within 0.13 meV per atom in nine of ten, but about one magnetic run in fifty ended in another state."}, "notes": ["A learned potential took the relaxation's first steps, and DFT finished it. No distortion of lower symmetry was looked for, except any that an order of spins or orbitals brings, so the crystal may be unstable against one.", "The hull is built from a list of measured and predicted phases of these elements, in the same method. Most of those were relaxed by a learned potential and then loosely by DFT, which in a few left the potential's cell as it was.", "In our tests the cohesive energies of 22 transition metals missed by 0.4 eV per atom on average, and a compound carries its elements' errors in proportion.", "The states at the Fermi level are averaged over about 0.1 eV.", "A label such as Co1 counts that element's sites, in the structure's order.", "The formation energy is relative to ferromagnetic fcc Co (lower in r²SCAN than its usual form) and α-Ga.", "Our list of phases has no other structure of this formula, so none was compared.", "r²SCAN puts the magnetic metals Cr, Fe and Co too low in energy beside many of their compounds, so one that has been made can seem unstable, most of all where that element is among its competing phases. In our tests, the formation energies of CoSb, Co₂P, Zr₂Co, HfCo₂, FeGe, FeSi and Cr₃Si lay about 0.1 to 0.2 eV per atom above measured ones, but those of Pt's alloys with Cr or Fe (CrPt₃, FePt, FePt₃ and Fe₃Pt) lay about as far below."], "structure": {"origin_choice": 2, "cell": {"a": 6.346, "b": 29.423, "c": 6.335}, "sites": [["Co", "4a", 0, 0.25, 0.25], ["Co", "8f", 0, 0.0909, 0.25], ["Ga", "8f", 0, 0.0113, 0.25], ["Ga", "8f", 0, 0.171, 0.25], ["Ga", "16i", 0.1477, 0.1274, 0.6006], ["Ga", "16i", 0.1539, 0.2175, 0.5959], ["Ga", "16i", 0.1612, 0.0617, 0.9112]], "relaxed_in": "r²SCAN", "before_relaxation": {"source": "a guess, made by putting other elements into another crystal's structure, and relaxing or resizing it with learned potentials", "space_group": "Ccce", "origin_choice": 2, "cell": {"a": 6.336, "b": 29.439, "c": 6.325}, "sites": [["Co", "4a", 0, 0.25, 0.25], ["Co", "8f", 0, 0.0917, 0.25], ["Ga", "8f", 0, 0.0116, 0.25], ["Ga", "8f", 0, 0.171, 0.25], ["Ga", "16i", 0.1481, 0.127, 0.6017], ["Ga", "16i", 0.1539, 0.2176, 0.5958], ["Ga", "16i", 0.1612, 0.0613, 0.9122]]}}, "values": {"formation_energy_eV_per_atom": -0.103, "energy_above_hull_meV_per_atom": 15, "cohesive_energy_eV_per_atom": 3.24, "band_gap_eV": 0.0, "states_at_fermi_level_per_eV_per_atom": 0.21, "unenhanced_sommerfeld_coefficient_mJ_per_K2_per_mol_of_atoms": 0.5, "density_g_per_cm3": 7.26, "volume_Å3_per_atom": 15.57, "magnetic_order": "none", "dimensions_of_bonding": 3, "is_polar": false, "nearest_neighbours_Å": {"Co–Ga": 2.32, "Ga–Ga": 2.57}, "neighbours": {"Co1 and Co2": "10 Ga at 2.32 to 2.65 Å", "Ga1": "1 Co at 2.34 Å and 6 Ga (2 at 2.59 and 4 at 2.80 Å)", "Ga2": "2 Co at 2.32 and 2.36 Å (180° apart) and 8 Ga at 2.73 to 2.77 Å", "Ga3 and Ga4": "7 Ga at 2.57 to 2.77 Å and 2 Co at 2.58 to 2.65 Å", "Ga5": "2 Co at 2.53 Å and 7 Ga at 2.58 to 2.89 Å"}, "lowest_mixture_of_other_formulas": [{"formula": "CoGa3", "space_group": "P4_2/mnm", "share_of_atoms": 0.632, "formation_energy_eV_per_atom": -0.187, "structure_is_from": "the Materials Project"}, {"formula": "Ga", "share_of_atoms": 0.368}], "energy_above_that_mixture_meV_per_atom": 15}, "notes_on_the_results": {"notes": ["The relaxed crystal is itself among the listed phases, one built by analogy with a form of Rh₃Ga₁₆.", "No lower state came from starting with parallel or opposed spins."]}, "run_times": {"relaxation_and_ground_state": ["The learned potential PET-OMat, first guess at the structure, which DFT may not use (38 atoms): 9 s on 4 vCPUs (AMD EPYC).", "r²SCAN single point, 11 runs: from 16 s (38 atoms, 60 k-points, light settings) to 2.0 min (76 atoms, 30 k-points, spin-polarised, light settings) on 16 vCPUs (AMD EPYC), summing to 8.3 min.", "r²SCAN relaxation (38 atoms, 64 k-points, 6 steps): 37 s on 16 vCPUs (AMD EPYC).", "r²SCAN single point with band energies (38 atoms, 80 k-points, bands at 99 k-points): 55 s on 16 vCPUs (AMD EPYC).", "Together these used 2.6 vCPU-hours."]}}